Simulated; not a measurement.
{"formula": "Y2Ni2Ge", "space_group": "C2/c", "property": "orbital make-up of the electronic states", "method": {"name": "r²SCAN, with Löwdin's projections of the states", "program": "our DFT code", "known_error": "In our tests on 61 crystals, our DFT code and VASP agreed within 0.05 eV on a centre and 1 point on a share nine times in ten, but another choice of orbitals often changes a share by 10 to 60% of itself, and typically moves a centre by 0.1 eV, or by 0.3 for an early metal's d and 0.7 for a metal's p."}, "notes": ["Our DFT code projects the states on free atoms' orbitals, made orthogonal by Löwdin's method, and our own script averages over energy, so counts and shares are approximate.", "A shell's centre is the mean energy of the middle 80% of its filled states, over all its element's atoms, and its marks are the means around their 10% and 90% points. Its count includes its share of the bonds, so a formally empty shell has one too.", "Energies are from the Fermi level, and states are counted down to −12 eV, or −17 for Y 4d, Ge 4s and Ge 4p. A shell may have gaps between its marks, so its centre is a mean and needn't be a level. Weight in a distant band can pull a mark far out, and the centre too.", "Densities of states are of both spins, and are converged to about 5%, except beside narrow peaks and in dips. Those at the Fermi level are averaged over about 0.1 eV, so beside a steep edge they take in its tail.", "The rest of the states lies in shells that aren't named, such as most elements' outer s, or in no orbital, as between the atoms. Most metals' empty p shells aren't projected on, so their neighbours' counts and shares take in part of that weight.", "The d shell of Y is wide enough to take in part of the neighbours' states, so its weight in the filled states and at the Fermi level can be too high."], "structure": {"cell": {"a": 9.166, "b": 5.336, "c": 7.631, "beta": 103.68}, "sites": [["Y", "8f", 0.15, 0.1411, 0.1509], ["Ni", "8f", 0.1338, 0.3661, 0.4984], ["Ge", "4e", 0, 0.6464, 0.25]], "relaxed_in": "r²SCAN", "starting_structure": "a calculated one from the Alexandria database"}, "values": {"filled_shells": {"Y 4d": {"electrons_per_atom": 2.2, "centre_eV": -2.36, "lower_mark_eV": -5.7, "upper_mark_eV": -0.4}, "Ni 3d": {"electrons_per_atom": 8.9, "centre_eV": -2.03, "lower_mark_eV": -3.0, "upper_mark_eV": -1.1}, "Ge 4s": {"electrons_per_atom": 1.4, "centre_eV": -9.2, "lower_mark_eV": -9.8, "upper_mark_eV": -5.3}, "Ge 4p": {"electrons_per_atom": 3.2, "centre_eV": -3.18, "lower_mark_eV": -5.1, "upper_mark_eV": -0.7}}, "states_at_the_fermi_level_per_eV_per_atom": 0.58, "mean_states_per_eV_per_atom_in_ranges_from_the_fermi_level": {"−1.5 to 0 eV": 0.84, "−0.3 to 0 eV": 0.6, "0 to 0.3 eV": 0.66, "0 to 1.5 eV": 0.77}, "shares_at_the_fermi_level_percent": {"Y 4d": 45, "Ni 3d": 28, "Ge 4p": 12, "Ge 4s": 1, "the rest": 14}, "states_at_the_fermi_level_per_eV_per_atom_of_its_element": {"Y 4d": 0.65, "Ni 3d": 0.41, "Ge 4s": 0.03, "Ge 4p": 0.34}}, "ground_state": {"method": "r²SCAN", "program": "our DFT code", "energy_above_hull_meV_per_atom": 56, "magnetic_order": "none"}, "notes_on_the_results": {"notes": ["Within 1.5 eV of the Fermi level the density of states, per eV and atom and averaged over about 0.1 eV, is highest (1.84) at −1.45 eV. It stays above half of that from −2.93 to −1.23 eV, which reaches beyond those 1.5 eV. Within 1.5 eV of the Fermi level it is lowest (0.47) at −0.90 eV."]}, "run_times": {"this_property": ["Our DFT code, r²SCAN single point with density of states (10 atoms, 320 k-points, 1,764-point k-mesh for the density of states): 37 s on 16 vCPUs (AMD EPYC)."]}}